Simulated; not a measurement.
{"formula": "Cs5PtAu2", "space_group": "Pbam", "property": "orbital make-up of the electronic states", "method": {"name": "r²SCAN, with Löwdin's projections of the states", "program": "our DFT code", "known_error": "In our tests on 61 crystals, our DFT code and VASP agreed within 0.05 eV on a centre and 1 point on a share nine times in ten, but another choice of orbitals often changes a share by 10 to 60% of itself, and typically moves a centre by 0.1 eV, or by 0.3 for an early metal's d and 0.7 for a metal's p."}, "notes": ["Our DFT code projects the states on free atoms' orbitals, made orthogonal by Löwdin's method, and our own script averages over energy, so counts and shares are approximate.", "A shell's centre is the mean energy of the middle 80% of its filled states, over all its element's atoms, and its marks are the means around their 10% and 90% points. Its count includes its share of the bonds, so a formally empty shell has one too.", "Energies are from the Fermi level, and states are counted down to −12 eV, or −17 for Cs 5p. A shell may have gaps between its marks, so its centre is a mean and needn't be a level. Weight in a distant band can pull a mark far out, and the centre too.", "Densities of states are of both spins, and are converged to about 5%, except beside narrow peaks and in dips. Those at the Fermi level are averaged over about 0.1 eV, so beside a steep edge they take in its tail.", "The empty d shell of Cs isn't projected on, though those of Ca, Sr and Ba are. So the other atoms' figures take in part of that weight, and can read up to about a fifth higher than they would beside one of those three.", "These states are calculated without spin–orbit coupling, which would split Au 5d, Cs 5p and Pt 5d."], "caution": "Some of these results are doubtful; see the notes after them.", "structure": {"cell": {"a": 9.142, "b": 14.753, "c": 5.383}, "sites": [["Cs", "2a", 0, 0, 0], ["Cs", "4g", 0.1573, 0.2977, 0], ["Cs", "4h", 0.1742, 0.583, 0.5], ["Pt", "2c", 0, 0.5, 0], ["Au", "4h", 0.0579, 0.8327, 0.5]], "relaxed_in": "r²SCAN", "starting_structure": "a calculated one from the Alexandria database"}, "values": {"filled_shells": {"Cs 5p": {"electrons_per_atom": 6.0, "centre_eV": -10.72, "lower_mark_eV": -11.3, "upper_mark_eV": -10.4}, "Pt 5d": {"electrons_per_atom": 9.7, "centre_eV": -1.97, "lower_mark_eV": -2.1, "upper_mark_eV": -1.8}, "Au 5d": {"electrons_per_atom": 9.9, "centre_eV": -4.31, "lower_mark_eV": -4.4, "upper_mark_eV": -4.2}}, "states_at_the_fermi_level_per_eV_per_atom": 0.6, "mean_states_per_eV_per_atom_in_ranges_from_the_fermi_level": {"−1.5 to 0 eV": 0.083, "−0.3 to 0 eV": 0.41, "0 to 0.3 eV": 0.92, "0 to 1.5 eV": 0.87}, "shares_at_the_fermi_level_percent": {"Pt 5d": 1, "the rest": 99}, "states_at_the_fermi_level_per_eV_per_atom_of_its_element": {"Pt 5d": 0.042, "Au 5d": 0.007}}, "ground_state": {"method": "r²SCAN", "program": "our DFT code", "energy_above_hull_meV_per_atom": 39, "magnetic_order": "none"}, "notes_on_the_results": {"notes": ["Within 1.5 eV of the Fermi level the density of states, per eV and atom and averaged over about 0.1 eV, is highest (1.46) at +1.30 eV. Unaveraged, it is under 0.002, as in a gap or a very light band, from about −1.78 to −0.33 eV.", "The rest of the states lies in shells that aren't named, such as most elements' outer s, or in no orbital, as between the atoms. At the Fermi level it is so large that the named shells are a poor description. Most metals' empty p shells aren't projected on, so their neighbours' counts and shares take in part of that weight."]}, "run_times": {"this_property": ["Our DFT code, r²SCAN single point with density of states (16 atoms, 84 k-points, 480-point k-mesh for the density of states): 1.7 min on 16 vCPUs (Intel Xeon)."]}}